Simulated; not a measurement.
{"formula": "Hf2PtAs", "space_group": "P2_1/m", "property": "orbital make-up of the electronic states", "method": {"name": "r²SCAN, with Löwdin's projections of the states", "program": "our DFT code", "known_error": "In our tests on 61 crystals, our DFT code and VASP agreed within 0.05 eV on a centre and 1 point on a share nine times in ten, but another choice of orbitals often changes a share by 10 to 60% of itself, and typically moves a centre by 0.1 eV, or by 0.3 for an early metal's d and 0.7 for a metal's p."}, "notes": ["Our DFT code projects the states on free atoms' orbitals, made orthogonal by Löwdin's method, and our own script averages over energy, so counts and shares are approximate.", "A shell's centre is the mean energy of the middle 80% of its filled states, over all its element's atoms, and its marks are the means around their 10% and 90% points. Its count includes its share of the bonds, so a formally empty shell has one too.", "Energies are from the Fermi level, and states are counted down to −12 eV, or −17 for Hf 5d, As 4s and As 4p. A shell may have gaps between its marks, so its centre is a mean and needn't be a level. Weight in a distant band can pull a mark far out, and the centre too.", "Densities of states are of both spins, and are converged to about 5%, except beside narrow peaks and in dips. Those at the Fermi level are averaged over about 0.1 eV, so beside a steep edge they take in its tail.", "The rest of the states lies in shells that aren't named, such as most elements' outer s, or in no orbital, as between the atoms. Most metals' empty p shells aren't projected on, so their neighbours' counts and shares take in part of that weight.", "These states are calculated without spin–orbit coupling, which would split Hf 5d and Pt 5d."], "values": {"filled_shells": {"Hf 5d": {"electrons_per_atom": 3.0, "centre_eV": -2.88, "lower_mark_eV": -7.0, "upper_mark_eV": -0.5}, "Pt 5d": {"electrons_per_atom": 8.7, "centre_eV": -4.49, "lower_mark_eV": -5.8, "upper_mark_eV": -2.6}, "As 4s": {"electrons_per_atom": 1.5, "centre_eV": -12.38, "lower_mark_eV": -13.1, "upper_mark_eV": -7.2}, "As 4p": {"electrons_per_atom": 3.8, "centre_eV": -4.5, "lower_mark_eV": -7.0, "upper_mark_eV": -1.8}}, "states_at_the_fermi_level_per_eV_per_atom": 0.38, "mean_states_per_eV_per_atom_in_ranges_from_the_fermi_level": {"−1.5 to 0 eV": 0.52, "−0.3 to 0 eV": 0.4, "0 to 0.3 eV": 0.39, "0 to 1.5 eV": 0.48}, "shares_at_the_fermi_level_percent": {"Hf 5d": 73, "Pt 5d": 11, "As 4p": 5, "As 4s": 1, "the rest": 10}, "states_at_the_fermi_level_per_eV_per_atom_of_its_element": {"Hf 5d": 0.56, "Pt 5d": 0.17, "As 4s": 0.011, "As 4p": 0.077}}, "structure": {"cell": {"a": 5.378, "b": 3.796, "c": 7.802, "beta": 109.48}, "sites": [["Hf", "2e", 0.2038, 0.25, 0.4271], ["Hf", "2e", 0.7229, 0.25, 0.9279], ["Pt", "2e", 0.1325, 0.25, 0.805], ["As", "2e", 0.615, 0.25, 0.3039]], "relaxed_in": "r²SCAN", "starting_structure": "a calculated one from the Alexandria database"}, "ground_state": {"method": "r²SCAN", "program": "our DFT code", "energy_above_hull_meV_per_atom": 102, "magnetic_order": "none"}, "notes_on_the_results": {"notes": ["Within 1.5 eV of the Fermi level the density of states, per eV and atom and averaged over about 0.1 eV, is highest (0.68) at +0.65 eV. Within 1.5 eV of the Fermi level it is lowest (0.30) at the lower end of that range."]}, "run_times": {"this_property": ["Our DFT code, r²SCAN single point with density of states (8 atoms, 315 k-points, 1,989-point k-mesh for the density of states): 29 s on 16 vCPUs (AMD EPYC)."]}}